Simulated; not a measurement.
{"property": "core-level binding energies and their shifts (XPS)", "surface": "bare cubic TaN(100), distorted", "species": "Ta(NMe2)5 (pentakis(dimethylamido)tantalum), adsorbed whole. Its Ta is bonded to 1 N of the surface; 2 of its N are each bonded to 1 Ta of the surface; 1 of its H is bonded to 1 Ta of the surface.", "structure_from": "r²SCAN+rVV10 in our DFT code relaxed it, after a search with a learned potential. It's a structure in which the adsorbate stays whole, but not the lowest.", "series": ["Core levels after adsorption of compounds of Ta on bare cubic TaN(100), distorted, changing the ligands"], "slab": "The slab was cut from the bulk crystal, with 3 atomic layers. The lowest is held at the bulk's places. The best arrangements from annealing with the learned potential PET-MAD-S were at most 0.01 eV lower in DFT. Here its cell has 49 Ta, 53 N, 10 C and 30 H in all, on 1.54 nm², which makes 0.65 of the added species per nm². Real cubic TaN has vacancies. This perfect, thin slab distorts, which lifts one top N in four and lowers the energy by about 0.17 eV for each top Ta. That pattern is this cell's, not a measured one, and an adsorbate can change it. The clean face is metastable, as a rearranged form of a slab of 64 atoms lies about 0.9 eV lower in r²SCAN+rVV10.", "definition": "A binding energy is the energy that takes one electron out of that atom's core shell, with the other electrons relaxed and the nuclei held, as in the main line of an X-ray photoelectron spectrum (XPS). It counts from the Fermi level. For a shift from a gas, the clean face's work function is added. A shift is this line less the other, so that a positive one is a higher binding energy. Its initial-state part is the change in the depth of the shell's Kohn–Sham level without a hole, and its final-state part is the rest, which is negative where the hole is better screened. Satellites, multiplets and vibrations are left out.", "method": "Plane-wave PAW DFT in VASP 6.6.1, in r²SCAN, RPBE and PBEsol, all on that one structure, with a cutoff of 450 eV, real-space projectors, Gaussian smearing of 0.15 eV, a Γ-centred 3×3 mesh, and the Coulomb kernel cut off across the vacuum. The PAW files are Ta_pv, N_GW, C and H. Each energy is the difference of two self-consistent total energies, with and without the hole (ΔSCF). The hole is spherical and has no spin, and the rest of the core is frozen. The runs have no spin. The electron goes to the Fermi level. Our own classical correction, for a charge and its mirror image with the calculated dipole, takes out the repulsion of the hole's periodic images. Charges are Bader's, from critic2, and count the hole's own. They're only a rough guide to a shift, since a hole makes its atom's basin swell, and the border between two atoms of one element moves easily. So a species' gain of Bader electrons overstates what the hole draws from the slab, most of all where its atom is bonded to the surface. A bond here is a distance within about 0.4 Å of the sum of two covalent radii.", "scale": "The calculation gives only differences, so each functional is made to match one measured line of each element, which no shift depends on: Ta 4f7/2 at 21.6 eV from the Fermi level in tantalum (as given by the X-Ray Data Booklet); N 1s at 405.52 eV in NH3 gas (as given by Jana and Herbert, 2023); C 1s at 290.84 eV in CH4 gas (as given by Wang and Chong, 2025).", "known_errors": "Our lab check was on faces of metals, clean and with atoms or small molecules. r²SCAN missed 19 measured shifts of the substrate's own top atoms by 0.07 eV on average, or 20% of their mean size (RPBE by 0.06 eV and PBEsol by 0.06 eV), and by 0.1 at most, and had the right sign in 15 of the 15 of 0.2 eV or more. It missed 34 binding energies by 0.20 eV on average, or 0.05% (RPBE by 0.26 eV and PBEsol by 0.27 eV), and by 0.7 at most. In a change of those from one species or surface to another it missed by 0.29 eV, or 23% of the changes' mean size. That met our own marks. It had no case like this one, with such a species on this sort of substrate, so these values' errors may be larger. A transition metal's own line in a compound is less sure: r²SCAN missed 6 measured shifts of Ti, Cr, Fe and Co between gases by 0.45 eV on average, or 18% (HSE06 by 0.30 eV). The scale of Ta is set in a metallic crystal, and carries over to other materials less well. On such scales r²SCAN's binding energies of gases were off from measurements by -0.1 to +0.1 eV for Sn, -1.2 to -0.3 eV for Ti, -1.1 to -0.3 eV for Cr, +0.3 to +0.4 eV for Fe and +0.2 to +0.9 eV for Co (at most 0.3%), and no other element was tested. A distance between such a line and another element's has that error too, and shifts between like compounds should be surer. On the molecules by which we chose the PAW files, r²SCAN's shifts differed on average from those of all-electron PySCF, whose whole core relaxes, by 0.19 eV for Ta (6%; 3 molecules; 0.07 eV in the final-state part alone), 0.04 eV for N (1%; 8 molecules; 0.02 eV in the final-state part alone) and 0.05 eV for C (1%; 10 molecules; 0.03 eV in the final-state part alone). In tests on Al, Cu or Ru, a line moved by 0.02 eV on average and 0.07 at most with the holes twice as far apart, at the same coverage (6 holes, in PBEsol); by 0.01 eV on average and 0.02 at most with a finer k-mesh (6 holes, in PBEsol); by 0.04 eV on average and 0.14 at most with a cutoff of 600 eV and exact projectors (6 holes, in r²SCAN). At the top of a tall species the holes' distance moved one by 0.11 eV. No thicker slab of a metal was tested. No shift of a surface species from a free molecule was checked against measurements, and such a one also has the error of the face's vacuum level. The lines are for this coverage, and include the field of the species in the other cells. In three PBEsol tests outside metals, a quarter of the coverage moved a line by 0.14 to 0.37 eV, or 14 to 27% of the species' change to the vacuum level. A line also depends on its structure: bonds 0.02 Å shorter moved one molecule's Hf 4f by 0.22 eV.", "doubts_on_the_structure": ["It counts as whole, but has 1 Ta–N bond stretched by over 18%, and so has gone part of the way to a reaction."], "substrate": {"about": "Its own lines are of a hole in a supercell of 128 atoms of the bulk crystal, at the slab's calculated lattice. The scales' crystals have lattices of their own, so even a pure metal's line can differ a little from the one that sets its scale.", "doubt": "Ta's levels in the clean slab's middle lie 0.8 eV higher than the bulk's, from the Fermi level in r²SCAN. So the slab is probably too thin, or too distorted, and its lines and shifts may be off by as much.", "binding_energy_eV": {"Ta 4f7/2": {"r²SCAN": 24.02, "RPBE": 23.92, "PBEsol": 23.89}, "N 1s": {"r²SCAN": 398.42, "RPBE": 398.45, "PBEsol": 398.64}}, "clean_face's_work_function_eV": {"r²SCAN": 3.28, "RPBE": 3.18, "PBEsol": 3.49}, "work_function_with_the_species_in_r²SCAN_eV": 2.64}, "lines": [{"line": "Ta 4f7/2", "atom": "Ta1", "which_is": "Ta in Ta(NMe2)5, bonded to 5 N, and to N of the surface", "atoms_like_it_with_itself": 1, "bond_lengths_ang": {"N": [2.02, 2.05, 2.05, 2.27, 2.49], "surface N": [2.09]}, "height_over_the_clean_face's_outermost_heavy_atom_ang": 2.4, "binding_energy_eV": {"r²SCAN": 24.56, "RPBE": 24.28, "PBEsol": 24.16}, "shifts": [{"from": "the substrate's own line", "eV": {"r²SCAN": 0.54, "RPBE": 0.36, "PBEsol": 0.27}, "initial-state_part_in_r²SCAN_eV": 0.47, "final-state_part_in_r²SCAN_eV": 0.07}, {"from": "free Ta(NMe2)5's Ta bonded to 5 N", "eV": {"r²SCAN": -1.53, "RPBE": -1.55, "PBEsol": -1.25}, "initial-state_part_in_r²SCAN_eV": 1.2, "final-state_part_in_r²SCAN_eV": -2.73}], "in_r²SCAN": {"bader_charge_without_and_with_the_hole_e": [2.53, 2.06], "species'_gain_of_bader_electrons_with_the_hole": 1.13, "correction_for_the_hole's_images_already_included_eV": 0.0}}, {"line": "N 1s", "atom": "N2", "which_is": "N in Ta(NMe2)5, bonded to 2 C and Ta, and to Ta of the surface", "atoms_like_it_with_itself": 1, "bond_lengths_ang": {"C": [1.47, 1.47], "Ta": [2.49], "surface Ta": [2.23]}, "height_over_the_clean_face's_outermost_heavy_atom_ang": 1.7, "binding_energy_eV": {"r²SCAN": 398.88, "RPBE": 398.83, "PBEsol": 398.92}, "shifts": [{"from": "the substrate's own line", "eV": {"r²SCAN": 0.46, "RPBE": 0.38, "PBEsol": 0.29}, "initial-state_part_in_r²SCAN_eV": -0.74, "final-state_part_in_r²SCAN_eV": 1.2}, {"from": "free Ta(NMe2)5's N bonded to 2 C and Ta (the mean of 5 such atoms, at 402.88 eV in r²SCAN, which lie from 402.74 to 403.32)", "eV": {"RPBE": -0.82, "PBEsol": -0.64}, "initial-state_part_in_r²SCAN_eV": 1.03, "final-state_part_in_r²SCAN_eV": -1.75}], "in_r²SCAN": {"bader_charge_without_and_with_the_hole_e": [-1.25, -1.18], "species'_gain_of_bader_electrons_with_the_hole": 0.57, "correction_for_the_hole's_images_already_included_eV": -0.01}}, {"line": "N 1s", "atom": "N3", "which_is": "N in Ta(NMe2)5, bonded to 2 C and Ta, and to Ta of the surface", "atoms_like_it_with_itself": 1, "bond_lengths_ang": {"C": [1.47, 1.47], "Ta": [2.27], "surface Ta": [2.33]}, "height_over_the_clean_face's_outermost_heavy_atom_ang": 1.8, "binding_energy_eV": {"r²SCAN": 399.3, "RPBE": 399.22, "PBEsol": 399.33}, "shifts": [{"from": "the substrate's own line", "eV": {"r²SCAN": 0.87, "RPBE": 0.77, "PBEsol": 0.69}, "initial-state_part_in_r²SCAN_eV": -0.19, "final-state_part_in_r²SCAN_eV": 1.06}, {"from": "free Ta(NMe2)5's N bonded to 2 C and Ta (the mean of 5 such atoms, at 402.88 eV in r²SCAN, which lie from 402.74 to 403.32)", "eV": {"r²SCAN": -0.31, "RPBE": -0.42, "PBEsol": -0.23}, "initial-state_part_in_r²SCAN_eV": 1.58, "final-state_part_in_r²SCAN_eV": -1.89}], "in_r²SCAN": {"bader_charge_without_and_with_the_hole_e": [-1.28, -1.2], "species'_gain_of_bader_electrons_with_the_hole": 0.64, "correction_for_the_hole's_images_already_included_eV": -0.01}}, {"line": "C 1s", "atom": "C4", "which_is": "C in Ta(NMe2)5, bonded to 3 H and N", "atoms_like_it_with_itself": 10, "bond_lengths_ang": {"H": [1.09, 1.1, 1.1], "N": [1.47]}, "height_over_the_clean_face's_outermost_heavy_atom_ang": 2.1, "binding_energy_eV": {"r²SCAN": 286.12, "RPBE": 286.0, "PBEsol": 285.91}, "shifts": [{"from": "free Ta(NMe2)5's C bonded to 3 H and N", "eV": {"r²SCAN": -1.27, "RPBE": -1.41, "PBEsol": -1.25}, "initial-state_part_in_r²SCAN_eV": 0.78, "final-state_part_in_r²SCAN_eV": -2.05}], "in_r²SCAN": {"bader_charge_without_and_with_the_hole_e": [0.31, -0.8], "species'_gain_of_bader_electrons_with_the_hole": 0.53, "range_of_the_like_atoms'_initial-state_shifts_from_this_one_eV": [-0.21, 0.32], "correction_for_the_hole's_images_already_included_eV": -0.01}}, {"line": "N 1s", "atom": "N5", "which_is": "N in Ta(NMe2)5, bonded to 2 C and Ta", "atoms_like_it_with_itself": 3, "bond_lengths_ang": {"C": [1.45, 1.45], "Ta": [2.05]}, "height_over_the_clean_face's_outermost_heavy_atom_ang": 4.2, "doubt": "With a hole in every cell the work function is under 2 eV, so the species probably draws too many electrons. In one such test, putting the holes twice as far apart cut those by 30%, and the line by 0.11 eV. The hole draws much of an electron from the slab, although it lies over 4 Å above the surface. That state may be weak in a spectrum, whose main line would then lie higher.", "binding_energy_eV": {"r²SCAN": 398.7, "RPBE": 398.64, "PBEsol": 398.75}, "shifts": [{"from": "the substrate's own line", "eV": {"r²SCAN": 0.28, "RPBE": 0.19, "PBEsol": 0.12}, "initial-state_part_in_r²SCAN_eV": -1.04, "final-state_part_in_r²SCAN_eV": 1.32}, {"from": "free Ta(NMe2)5's N bonded to 2 C and Ta (the mean of 5 such atoms, at 402.88 eV in r²SCAN, which lie from 402.74 to 403.32)", "eV": {"r²SCAN": -0.91, "RPBE": -1.01, "PBEsol": -0.81}, "initial-state_part_in_r²SCAN_eV": 0.73, "final-state_part_in_r²SCAN_eV": -1.64}], "in_r²SCAN": {"bader_charge_without_and_with_the_hole_e": [-1.25, -1.18], "species'_gain_of_bader_electrons_with_the_hole": 0.75, "range_of_the_like_atoms'_initial-state_shifts_from_this_one_eV": [-0.02, 0.1], "correction_for_the_hole's_images_already_included_eV": -0.07}}, {"line": "Ta 4f7/2", "atom": "Ta6", "which_is": "surface Ta bonded to 5 N, and to N of the species", "atoms_like_it_with_itself": 2, "bond_lengths_ang": {"N": [2.22, 2.27, 2.29, 2.35, 2.36], "species N": [2.33]}, "height_over_the_clean_face's_outermost_heavy_atom_ang": -0.5, "binding_energy_eV": {"r²SCAN": 23.86, "RPBE": 23.72, "PBEsol": 23.69}, "shifts": [{"from": "the substrate's own line", "eV": {"r²SCAN": -0.16, "RPBE": -0.2, "PBEsol": -0.2}, "initial-state_part_in_r²SCAN_eV": -0.24, "final-state_part_in_r²SCAN_eV": 0.08}], "in_r²SCAN": {"bader_charge_without_and_with_the_hole_e": [1.75, 1.24], "correction_for_the_hole's_images_already_included_eV": 0.0}}, {"line": "N 1s", "atom": "N7", "which_is": "surface N bonded to 4 Ta, and to Ta of the species", "atoms_like_it_with_itself": 1, "bond_lengths_ang": {"Ta": [2.18, 2.22, 2.33, 2.36], "species Ta": [2.09]}, "height_over_the_clean_face's_outermost_heavy_atom_ang": 0.4, "binding_energy_eV": {"r²SCAN": 397.83, "RPBE": 397.84, "PBEsol": 398.02}, "shifts": [{"from": "the substrate's own line", "eV": {"r²SCAN": -0.6, "RPBE": -0.61, "PBEsol": -0.62}, "initial-state_part_in_r²SCAN_eV": -0.66, "final-state_part_in_r²SCAN_eV": 0.06}], "in_r²SCAN": {"bader_charge_without_and_with_the_hole_e": [-1.64, -1.4], "correction_for_the_hole's_images_already_included_eV": 0.0}}, {"line": "Ta 4f7/2", "atom": "Ta8", "which_is": "surface Ta bonded to 5 N and H", "atoms_like_it_with_itself": 1, "bond_lengths_ang": {"N": [2.13, 2.18, 2.2, 2.21, 2.36], "H": [2.23]}, "height_over_the_clean_face's_outermost_heavy_atom_ang": -0.7, "binding_energy_eV": {"r²SCAN": 23.96, "RPBE": 23.79, "PBEsol": 23.74}, "shifts": [{"from": "the substrate's own line", "eV": {"r²SCAN": -0.06, "RPBE": -0.13, "PBEsol": -0.15}, "initial-state_part_in_r²SCAN_eV": -0.23, "final-state_part_in_r²SCAN_eV": 0.17}], "in_r²SCAN": {"bader_charge_without_and_with_the_hole_e": [1.76, 1.27], "correction_for_the_hole's_images_already_included_eV": 0.0}}], "agreement_of_the_functionals": {"shifts_whose_sign_they_agree_on": 11, "shifts_whose_sign_they_disagree_on": 0, "other_shifts_within_0.1_eV_of_zero_in_one_or_more": 1, "their_mean_span": "0.16 eV, or 25% of the shifts' mean size"}, "clean_face's_top_atoms'_binding_energies_in_r²SCAN_eV": ["N bonded to 5 Ta, 0.0 Å deep: 397.65", "Ta bonded to 5 N, 0.7 Å deep: 23.85", "N bonded to 5 Ta, 0.6 Å deep: 397.33"], "structure": {"about": "In Å, with z along the outward normal. The atoms with lines are numbered, and the rest of the species and the slab's nearest atoms follow.", "cell_ang": [[12.409, 0.0, 0.0], [0.0, 12.409, 0.0], [0.0, 0.0, 21.0]], "atoms": ["Ta1 0.00 0.00 0.00", "N2 -1.35 -1.98 -0.70", "N3 -1.53 1.57 -0.61", "C4 -2.75 -1.99 -0.24", "N5 -0.86 -0.34 1.84", "Ta6 -1.08 1.20 -2.87", "N7 0.52 -0.30 -2.00", "Ta8 1.80 -1.69 -3.07", "C -0.83 -3.25 -0.19", "H 0.24 -3.36 -0.31", "H -1.08 -3.40 0.86", "H -1.31 -4.11 -0.72", "H -3.38 -1.33 -0.85", "H -2.84 -1.66 0.80", "H -3.18 -3.00 -0.32", "C 2.22 -0.99 1.86", "N 1.55 -1.22 0.59", "C 2.36 -2.09 -0.20", "H 2.36 -1.94 2.41", "H 1.65 -0.31 2.49", "H 3.22 -0.57 1.71", "H 1.78 -2.55 -1.02", "H 2.72 -2.97 0.36", "H 3.26 -1.60 -0.61", "C -1.27 2.97 -0.27", "C -2.95 1.36 -0.32", "H -0.23 3.23 -0.44", "H -1.51 3.17 0.78", "H -1.93 3.64 -0.85", "H -3.18 1.57 0.73", "H -3.27 0.35 -0.53", "H -3.58 2.08 -0.88", "C -0.76 -1.55 2.64", "C -1.70 0.59 2.56", "H -0.04 -2.24 2.21", "H -1.72 -2.07 2.73", "H -0.44 -1.30 3.66", "H -1.29 0.78 3.56", "H -1.77 1.55 2.05", "H -2.72 0.21 2.69", "C 1.04 2.45 1.68", "N 1.18 1.55 0.55", "C 2.52 1.69 0.02", "H 0.06 2.37 2.14", "H 1.79 2.22 2.45", "H 1.19 3.49 1.38", "H 2.67 2.66 -0.47", "H 3.28 1.61 0.81", "H 2.75 0.89 -0.70", "N 1.95 -1.90 -5.19", "N 0.41 -3.38 -2.84", "N 3.49 -0.27 -2.95", "Ta 1.80 1.18 -3.05", "N 0.40 2.86 -2.79", "Ta -1.09 -1.73 -2.89", "N -2.81 -0.27 -2.96", "N -1.24 1.13 -5.16", "N -2.74 2.85 -3.04", "N 3.47 -3.36 -2.99", "Ta -4.42 1.35 -3.09", "Ta 7.98 -1.91 -3.09", "Ta -1.08 4.49 -3.09", "Ta -1.07 7.38 -3.08", "N 3.44 2.83 -2.97", "N 9.68 -3.38 -3.01", "Ta 0.36 -0.26 -5.02", "N -5.83 2.85 -2.40", "Ta 0.17 2.85 -5.09", "Ta 3.37 -0.15 -5.16", "Ta 0.20 -3.33 -5.10", "Ta 5.15 -1.93 -3.07", "Ta -2.53 2.85 -5.16", "N -2.80 5.95 -2.94"]}, "run_times": ["the ground state of a slab in VASP, in PBEsol and then RPBE and then r²SCAN (142 atoms): 2,142 s on 16 vCPUs (Intel Xeon).", "a core hole of a slab in VASP, in PBEsol and then RPBE and then r²SCAN, 8 runs (142 atoms): 2,792 to 3,884 s each on 16 vCPUs (AMD EPYC, Intel Xeon)."]}